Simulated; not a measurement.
{"subject": "Diffusion of one Rh adatom on Rh(111) with a quarter monolayer of C", "series": ["Adatoms on Rh(111) with a quarter monolayer of C, in which the adatom changes", "Rh adatoms on Rh(111), with a quarter monolayer of an adsorbate, in which the adsorbate changes"], "substrate": "The cell has Rh₆₄C₄ and one adatom, in 10.69 × 10.69 Å at 60°, and is 23.4 Å high. It was cut from the fcc crystal (a = 3.780 Å in PBEsol), with close-packed rows along x, and its lowest 32 atoms are held. The added element's arrangement is a chosen model, p(2×2) and begun in the fcc hollows, and wasn't compared with others, such as mixed, clustered or misfitted ones. The clean slab was relaxed in each semilocal method, also from one random shake, which found nothing lower by over 0.02 eV. The lowest site's slab was also relaxed without its adatom. It ended under that clean slab, by 1.17 eV in PBEsol (with atoms moved by up to 1.6 Å), 1.12 eV in r²SCAN+rVV10 (with atoms moved by up to 1.6 Å) and 1.06 eV in RPBE (with atoms moved by up to 1.6 Å). So there adsorption energies count from that reconstructed layer, which this cell's size may select, and whose arrangement the site may or may not share. The clean surface's other values, the changes from it and the names of places are of the first structure. No other reconstruction was tried, whatever the real face does.", "method": {"PBEsol": "Plane-wave PAW in the DFT code, with a cutoff of 420 eV (the middle of a smooth one), 3 × 3 k-points centred on Γ, Gaussian smearing of 0.15 eV extrapolated to zero, and a dipole correction. Sites and saddles were run without spin, unless a test of each found a lower magnetic state. Each site and saddle is converged to 0.03 eV/Å on DFT's own forces, and each saddle's DFT curvature along its path is negative or nearly zero, unless a doubt says otherwise. Forces had an SCF tolerance of 1e-6 eV an atom, which is looser than the default. Each energy had the default, and the program's search for lower electronic states. In a magnetic slab that search keeps the order of the slab's moments.", "r²SCAN+rVV10": "Converged in the same way at its own lattice constant (+0.2%), with a cutoff of 450 eV. Its points began at PBEsol's, and it had no search of its own for other sites or paths.", "RPBE": "Converged in the same way at its own lattice constant (+1.9%), with a cutoff of 420 eV. Its points began at PBEsol's, and it had no search of its own for other sites or paths.", "search": "The learned potential PET-MAD-S v1.6.0, corrected to this case's 28 PBEsol points, proposed the structures. From 9 unlike places it found 23 sites and traced 204 paths between sites. Exchange with the surface's atoms isn't covered. Every energy here is DFT's, but which sites a saddle joins, and the stability of each point in other directions, rest on that corrected potential.", "left_out": "The energies have no zero-point or thermal part, and no spin–orbit coupling. The cell is neutral, and the surface has no defects but those named."}, "known_errors": ["No measurement on a strained, capped, alloyed or partly covered metal was compared. Against 87 measured barriers on flat faces, mostly of metals, r²SCAN+rVV10's median error is 26% (0.08 eV), more often too high than too low, which misses our mark of 20%. Between cases that share an adatom or a substrate and differ by over 0.1 eV, it has the right order in 169 of 186 pairs, with a mean error of 47% of the mean difference. The measurements have errors too, and those of different laboratories sometimes differ severalfold. On the 67 that all three have, the median errors are 25% in r²SCAN+rVV10, 26% in PBEsol and 19% in RPBE.", "Against 26 measured adsorption energies of metal atoms, nearly all on metals, r²SCAN+rVV10's median error is 26% (0.53 eV; always guessing the measured median gives 15%), and it binds too strongly in 21. That misses our mark of 10%.", "A harder search from other starts, begun on another potential, was made for 24 random cases of this sort. It changed none of 31 barriers by over 0.03 eV, and 2 more had a value in only one of the searches. Rearranged structures are only met by chance, and it met one over 0.1 eV below the usual search's lowest in 1 of those cases. In one its lowest site was 1.6 eV (20%) higher.", "In 15 random cases on flat metals, two more layers with a finer k-mesh and more vacuum changed barriers by a mean of 0.01 eV (2% of their mean size) and at most 0.03 eV, and adsorption energies by a mean of 0.04 eV (1% or less of their mean size) and at most 0.14 eV. In 1 case the larger cell gave no barrier. In one more the two cells' lowest sites were unlike structures, 2.8 eV apart.", "In 11 random cases on flat metals, a wider cell changed barriers by a mean of 0.01 eV (3% of their mean size) and at most 0.07 eV, and adsorption energies by a mean of 0.04 eV (1% of their mean size) and at most 0.11 eV. In one more the two cells' lowest sites were unlike structures, 1.1 eV apart."], "meanings": "An adsorption energy is from the clean slab and the free atom, and is negative where the atom binds. A barrier for hopping is the highest saddle on the lowest route that was found from the adatom's lowest site to a copy of it, less that site's energy. A structure counts as rearranged, and not as a site, if an atom of the slab has left its place, or if the adatom lies over 2 Å below where it would touch the slab from above (by covalent radii). The capping C isn't counted in that height, so a site may lie between the caps or under them. At a site the C may have moved to the next hollow, but not off the slab.", "doubts": ["Some of these results are doubtful; see the notes after them."], "energies_eV": {"barrier for hopping, in the easiest direction": {"PBEsol": 1.614, "r²SCAN+rVV10": 1.432, "RPBE": 1.343}, "adsorption energy": {"PBEsol": -6.615, "r²SCAN+rVV10": -5.686, "RPBE": -5.098}}, "agreement_between_methods": ["The barrier for hopping spans 0.271 eV among these 3 methods, or 19% of their mean size.", "The adsorption energy spans 1.517 eV among these 3 methods, or 26% of their mean size.", "They agree on the sign of each energy that more than one of them gives."], "rates_per_second": {"about": "At 25, 100, 250 and 400 °C, for crossing one copy of that saddle from the site that its barrier counts from, by transition-state theory with no tunnelling or recrossing. Every method takes PBEsol's prefactors, which treat the adatom alone, on a held slab, as a quantum harmonic oscillator. The prefactors haven't been checked against measurements, and an error of 0.1 eV in a barrier changes a rate 49-fold at 25 °C and 5.6-fold at 400 °C.", "hopping, in the easiest direction": {"prefactor": "4.7e12, 4.6e12, 4.6e12, 4.6e12 (from vibrations of 2.9, 5.8 and 7.2 THz at the site, and 3.3 and 8.0 THz across the saddle)", "PBEsol": "2.4e-15, 7.3e-10, 1.3e-3, 3.8e0", "r²SCAN+rVV10": "2.9e-12, 2.1e-7, 7.4e-2, 8.7e1", "RPBE": "9.3e-11, 3.4e-6, 5.3e-1, 4.0e2", "fastest_over_slowest": "3.8e4, 4.6e3, 4.1e2, 1.1e2"}}, "routes_in_PBEsol": {"barrier for hopping, in the easiest direction": "Routes of this height span the whole plane. On the corrected potential one of them has 6 moves, of 0.0, 1.5, 0.0, 1.5, 2.7 and 0.0 Å, and advances by (-5.4, 0.0) Å. A move of under 0.3 Å is the surface's own rearrangement, such as a dimer's flip."}, "sites_and_saddles_in_PBEsol": {"lowest site": {"nearest_neighbours_A": "2 C at 1.89, 1 Rh at 2.70, 1 Rh at 2.71, 1 Rh at 2.73", "height_over_the_clean_slab's_outermost_atom_A": 1.12, "most_displaced_atom_of_the_slab": "C, by 1.56 Å, with its neighbours 1 Rh at 1.87, 2 Rh at 1.88 Å", "adatom's_Bader_charge_e": 0.34, "adatom's_Hirshfeld_moment_muB": 0.0, "change_in_the_work_function_eV": -0.77, "atoms_around_the_adatom_A": "Rh 0.00 0.00 0.00; C 1.43 0.70 -1.02; C -1.43 0.72 -1.00; Rh 0.00 1.63 -2.15; Rh -1.36 -0.82 -2.19; Rh 1.40 -0.84 -2.19; Rh 0.03 -3.02 -2.21; Rh -2.68 1.58 -2.14; Rh 2.70 1.57 -2.13"}, "saddle of the hop": {"energy_over_the_lowest_site_eV": 1.614, "nearest_neighbours_A": "1 C at 1.79, 1 Rh at 2.45", "height_over_the_clean_slab's_outermost_atom_A": 1.23, "most_displaced_atom_of_the_slab": "C, by 1.52 Å, with its neighbours 2 Rh at 1.88, 1 Rh at 1.89 Å", "adatom's_Bader_charge_e": 0.27, "adatom's_Hirshfeld_moment_muB": 0.0, "change_in_the_work_function_eV": -0.76, "adatom's_rough_share_of_the_motion_along_the_path": 0.96, "atoms_around_the_adatom_A": "Rh 0.00 0.00 0.00; C 1.28 0.74 -1.00; Rh -0.16 -0.09 -2.44; Rh 2.55 -0.07 -2.20; Rh 1.21 2.25 -2.20; C -0.15 -3.20 -1.25; C -2.85 1.47 -1.25; Rh 1.23 -2.37 -2.23; Rh -1.44 2.25 -2.23; Rh -2.83 -0.14 -2.24; Rh -1.53 -2.38 -2.24"}}, "clean_surface": {"work_function_eV": {"PBEsol": 5.7, "r²SCAN+rVV10": 5.7, "RPBE": 5.46}, "top_layer's_d_band_centre_from_the_Fermi_level_eV": {"PBEsol": {"Rh": -1.94}}, "largest_Hirshfeld_moment_of_an_atom_muB": {"PBEsol": 0.0, "r²SCAN+rVV10": 0.65, "RPBE": 0.0}}, "free_atom": {"moment_muB": {"PBEsol": 3.0, "r²SCAN+rVV10": 3.0, "RPBE": 3.0}}, "notes_on_the_results": {"doubts": ["The search in PBEsol stopped at its limit of paths or time, with rival routes untraced, so a barrier may be too high, and the direction that is called the easiest is only the easiest that was found.", "The clean slab is magnetic in r²SCAN+rVV10 (up to 0.65 μB on an atom), but not in PBEsol and RPBE. That magnetism may be an error of the functional, which its values then carry."]}, "run_times": ["r²SCAN+rVV10 relaxation of a bulk metal in the DFT code (1 atoms): 9 s on 8 vCPUs (AMD EPYC).", "r²SCAN+rVV10 relaxation of a clean slab (68 atoms): 1,146 s on 16 vCPUs (AMD EPYC).", "PBEsol relaxation of a bulk metal in the DFT code (1 atoms): 8 s on 8 vCPUs (AMD EPYC).", "PBEsol relaxation of a clean slab, 2 runs (68 atoms): 82 to 640 s each on 16 vCPUs (Intel Xeon).", "search for sites and paths on the learned potential PET-MAD-S v1.6.0 (69 atoms): 5,672 s on 8 vCPUs (AMD EPYC).", "PBEsol single points that steer the search in the DFT code, 8 runs (69 atoms): 24 to 200 s each on 16 vCPUs (AMD EPYC, Intel Xeon).", "search for sites and paths on the learned potential PET-MAD-S v1.6.0, corrected to the DFT points so far, 5 runs (69 atoms): 2,329 to 7,837 s each on 16 vCPUs (AMD EPYC, Intel Xeon).", "PBEsol points that settle a minimum, and its search for lower states, in the DFT code (69 atoms): 278 s on 16 vCPUs (AMD EPYC).", "PBEsol points that settle a saddle, and its search for lower states, in the DFT code, 3 runs (69 atoms): 100 to 318 s each on 16 vCPUs (AMD EPYC, Intel Xeon).", "PBEsol single point of a clean slab, with the search for lower states, in the DFT code (68 atoms): 219 s on 16 vCPUs (AMD EPYC).", "PBEsol states of a free atom in the DFT code (1 atoms): 15 s on 8 vCPUs (AMD EPYC).", "PBEsol single points for the adatom's vibrations in the DFT code, 2 runs (69 atoms): 129 to 471 s each on 16 vCPUs (AMD EPYC, Intel Xeon).", "r²SCAN+rVV10 single point of a clean slab, with the search for lower states, in the DFT code (68 atoms): 411 s on 16 vCPUs (AMD EPYC).", "r²SCAN+rVV10 states of a free atom in the DFT code (1 atoms): 35 s on 8 vCPUs (AMD EPYC).", "r²SCAN+rVV10 points that settle a minimum, and its search for lower states, in the DFT code (69 atoms): 763 s on 16 vCPUs (Intel Xeon).", "r²SCAN+rVV10 points that settle a saddle, and its search for lower states, in the DFT code (69 atoms): 2,130 s on 16 vCPUs (Intel Xeon).", "RPBE relaxation of a bulk metal in the DFT code (1 atoms): 8 s on 8 vCPUs (AMD EPYC).", "RPBE relaxation of a clean slab, 2 runs (68 atoms): 82 to 278 s each on 16 vCPUs (AMD EPYC, Intel Xeon).", "RPBE single point of a clean slab, with the search for lower states, in the DFT code (68 atoms): 262 s on 16 vCPUs (AMD EPYC).", "RPBE states of a free atom in the DFT code (1 atoms): 13 s on 8 vCPUs (AMD EPYC).", "RPBE points that settle a minimum, and its search for lower states, in the DFT code (69 atoms): 307 s on 16 vCPUs (AMD EPYC).", "RPBE points that settle a saddle, and its search for lower states, in the DFT code (69 atoms): 336 s on 16 vCPUs (AMD EPYC).", "PBEsol relaxation of a clean slab (68 atoms): 19 s on one H100.", "PBEsol single point of a clean slab, with the search for lower states, in the DFT code (68 atoms): 20 s on one H100.", "r²SCAN+rVV10 relaxation of a clean slab (68 atoms): 17 s on one H100.", "r²SCAN+rVV10 single point of a clean slab, with the search for lower states, in the DFT code (68 atoms): 35 s on one H100.", "RPBE relaxation of a clean slab (68 atoms): 11 s on one H100.", "RPBE single point of a clean slab, with the search for lower states, in the DFT code (68 atoms): 34 s on one H100."]}